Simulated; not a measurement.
{"series": "The hops that limit the travel of guests with a vacancy of B in zinc-blende BN, at the charge -2", "what_changes": "the guest", "about": "These values are gathered from the members' own records, and the series may have further members that aren't given here. A pair of members is compared in the methods that have both. The methods disagree on it if two put it in opposite orders, each by more than any stated margin, and it's otherwise too close to tell if one is within that margin. Signs are counted likewise. A percentage is null where the mean size is within the margin. Agreement between methods doesn't show that they're right.", "quantities": [{"quantity": "the migration volume, in Å³", "methods_and_checks": ["Plane-wave PAW DFT, from supercells' stresses, with each method on its own lattice. This kind missed its check against measurements. The main methods missed five measured migration volumes, all small, by 93% of their mean size on average. Only one was in a host with a gap, germanium, where r²SCAN has the right sign but over twice the size. No saddle's anisotropy was checked. A migration volume can depend on the supercell's size, mostly in oxides and Ge. In r²SCAN a larger supercell changed 13 of 77 migration volumes by over 10% and 0.5 Å³, with a median of 19% among those. Ten of them were among the 32 in oxides, and two among the five in Ge."], "members": [{"member": "Hf on a site of B paired with a vacancy of B", "note": "The atom that moves most is B.", "r²SCAN": 1.2, "HSE06": 1.0, "PBEsol": 1.0}, {"member": "Si on a site of B paired with a vacancy of B", "note": "The atom that moves most is B.", "r²SCAN": 0.9, "HSE06": 0.7, "PBEsol": 0.7}, {"member": "Sn on a site of B paired with a vacancy of B", "note": "The atom that moves most is B.", "r²SCAN": 1.3, "HSE06": 1.2, "PBEsol": 1.1}, {"member": "Ti on a site of B paired with a vacancy of B", "note": "The atom that moves most is B.", "r²SCAN": 1.1, "HSE06": 0.7, "PBEsol": 1.0}, {"member": "Zr on a site of B paired with a vacancy of B", "note": "The atom that moves most is B.", "r²SCAN": 1.4, "HSE06": 1.2, "PBEsol": 1.2}], "agreement": {"margin": 0.7, "all methods": {"on_each_member's_sign": {"agree": 3, "disagree": 0, "too_close_to_tell": 2}, "on_each_pair's_order": {"agree": 0, "disagree": 0, "too_close_to_tell": 10}}, "HSE06 against r²SCAN": {"on_each_member's_sign": {"agree": 3, "disagree": 0, "too_close_to_tell": 2}, "on_each_pair's_order": {"agree": 0, "disagree": 0, "too_close_to_tell": 10}, "mean_difference": -0.22, "mean_absolute_difference_as_percent_of_the_mean_size": 18.6, "mean_absolute_difference_in_changes_between_members_as_percent_of_their_mean_size": null}, "PBEsol against r²SCAN": {"on_each_member's_sign": {"agree": 4, "disagree": 0, "too_close_to_tell": 1}, "on_each_pair's_order": {"agree": 0, "disagree": 0, "too_close_to_tell": 10}, "mean_difference": -0.18, "mean_absolute_difference_as_percent_of_the_mean_size": 15.3, "mean_absolute_difference_in_changes_between_members_as_percent_of_their_mean_size": null}}}]}